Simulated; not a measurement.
{"formula": "Y2ScHfN4", "space_group": "P2/m", "property": "electric field gradients and quadrupole couplings", "method": {"name": "r²SCAN", "program": "dft", "known_error": "In our tests on 74 crystals, 83 quadrupole couplings of various elements lay typically 10% from the measured ones, and within 25% four times in five, though small ones can be far off."}, "notes": ["The gradients are for atoms at rest. Vzz is the tensor's principal value of largest size. A coupling is the size of eQVzz/h, for the isotope's tabulated quadrupole moment Q (Stone, IAEA, INDC(NDS)-0833, 2021). A site's number counts its element's sites in the structure's order.", "Spin–orbit coupling is left out, which can move the gradients at and beside Hf. In our tests it moved some heavy elements' by next to nothing, and Bi's in Bi₂Se₃ by over half."], "caution": "Some of these results are doubtful; see the notes after them.", "structure": {"cell": {"a": 5.725, "b": 3.308, "c": 5.772, "beta": 109.24}, "sites": [["Y", "1a", 0, 0, 0], ["Y", "1e", 0.5, 0.5, 0], ["Sc", "1f", 0, 0.5, 0.5], ["Hf", "1g", 0.5, 0, 0.5], ["N", "2m", 0.2486, 0, 0.7306], ["N", "2n", 0.2611, 0.5, 0.2714]], "relaxed_in": "r²SCAN", "starting_structure": "a calculated one from the Alexandria database"}, "values": {"sites": {"Y1": {"Vzz_1e21_V_per_m2": -2.81, "asymmetry": 0.34}, "Y2": {"Vzz_1e21_V_per_m2": -3.28, "asymmetry": 0.35}, "Sc": {"Vzz_1e21_V_per_m2": 0.69, "asymmetry": 0.07, "Vzz_axis": "at 45° to its shortest bond (to N)", "isotope": "45Sc", "quadrupole_coupling_size_MHz": 3.69, "highest_NQR_line_MHz": 0.789}, "Hf": {"Vzz_1e21_V_per_m2": 4.56, "asymmetry": 0.85, "isotope": "177Hf", "quadrupole_coupling_size_MHz": 372, "highest_NQR_line_MHz": 73.4}, "N1": {"Vzz_1e21_V_per_m2": 0.1, "asymmetry": 0.07, "isotope": "14N", "quadrupole_coupling_size_MHz": 0.05, "highest_NQR_line_MHz": 0.038}, "N2": {"Vzz_1e21_V_per_m2": 0.21, "asymmetry": 0.88, "isotope": "14N", "quadrupole_coupling_size_MHz": 0.105, "highest_NQR_line_MHz": 0.102}}}, "ground_state": {"method": "r²SCAN", "program": "dft", "energy_above_hull_meV_per_atom": 20, "magnetic_order": "none"}, "notes_on_the_results": {"notes": ["At Y1, Y2, Hf, N1 and N2, a coarser mesh of k-points may change the gradient by up to a quarter, or by 0.04 × 10²¹ V/m² where it is small.", "Where the asymmetry is near 1, Vzz's sign and axis say little."]}, "run_times": {"this_property": ["r²SCAN single point with electric field gradients, 2 runs (8 atoms): 15 s (3,920 k-points) and 17 s (1,760 k-points) on 16 vCPUs (AMD EPYC)."]}}